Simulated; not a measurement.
{"formula": "Li3TcH7", "space_group": "P1", "property": "refractive index and optical absorption", "method": {"name": "r²SCAN by independent particles, moved to HSE06's gap, without excitons, local fields, phonons or spin–orbit coupling", "program": "dft", "known_error": "We have no test on magnets, and in our tests on 54 other crystals with direct gaps over 1.2 eV, it missed the refractive index measured below the gap by 3% on average."}, "notes": ["The onsets share the error of HSE06's gap. We have no test on such magnets, and in our tests on 44 magnetic insulators of 3d metals HSE06 missed the measured gap by 0.7 eV on average.", "The remaining notes are on the crystal's structure and ground state.", "r²SCAN can choose the wrong magnetic order, or give one to a crystal that really has none."], "caution": "Some of these results are doubtful; see the notes after them.", "structure": {"cell": {"a": 4.621, "b": 4.951, "c": 4.959, "alpha": 116.44, "beta": 94.62, "gamma": 114}, "sites": [["Li", "1a", 0, 0, 0], ["Li", "1a", 0.2031, 0.4737, 0.7586], ["Li", "1a", 0.6698, 0.4884, 0.3006], ["Tc", "1a", 0.38, 0.9449, 0.4964], ["H", "1a", 0.0335, 0.9733, 0.3918], ["H", "1a", 0.0856, 0.7163, 0.605], ["H", "1a", 0.2028, 0.5167, 0.1933], ["H", "1a", 0.3881, 0.2221, 0.8547], ["H", "1a", 0.4099, 0.9779, 0.1745], ["H", "1a", 0.6029, 0.8607, 0.7149], ["H", "1a", 0.6912, 0.3585, 0.6473]], "relaxed_in": "r²SCAN", "starting_structure": "a calculated one from the Alexandria database"}, "values": {"refractive_index_at_long_wavelengths": 2.16, "electronic_permittivity": 4.64, "refractive_index_at_589_nm": 2.48, "refractive_index_at_589_nm_by_polarisation": {"at 7° from c": 2.25, "nearly perpendicular to the ac plane": 2.57, "at 8° from a": 2.62}, "birefringence_at_long_wavelengths": 0.153, "birefringence_at_589_nm": 0.371, "abbe_number": null, "onset_of_direct_absorption_at_1_per_μm_eV": 2.11, "onset_above_band_gap_eV": 0.21, "onset_of_direct_absorption_at_10_per_μm_eV": 2.58, "direct_absorption_at_589_nm_per_μm": 0, "efficiency_of_an_ideal_solar_cell_0.5_μm_thick_by_direct_absorption_percent": 15.8}, "ground_state": {"method": "r²SCAN", "program": "dft", "energy_above_hull_meV_per_atom": 78, "magnetic_order": "antiferromagnetic"}, "notes_on_the_results": {"notes": ["Every transition is moved up by 1.11 eV, which makes the least direct gap 2.11 eV, as in HSE06. The band gap in HSE06 is 1.90 eV, and without phonons nothing is absorbed between the two.", "The transition across r²SCAN's least direct gap is weak: its Kane energy 2|p|²/m is 0.03 eV, as a mean over polarisations. No transition at that point up to 3.0 eV higher has a mean Kane energy of 1 eV.", "Some polarisation reaches 1 per μm at 2.11 eV, and at 2.39 eV all of them do, a spread of 0.28 eV. The first polarisation lies at 46° from b and the last at 19° from c, 68° apart.", "Up to 9 eV, the mean ε₂, smoothed by 0.1 eV, has peaks of 4.9 at 2.7 eV, 6.7 at 7.4 eV and 6.3 at 8.5 eV.", "The mean index rises by 0.5923 from 656 to 486 nm, for an Abbe number of 2.5, which doesn't count, since the crystal absorbs at or near those wavelengths.", "Sunlight (AM1.5G) offers 17.0 mA/cm² above the band gap of 1.90 eV, of which a film 500 nm thick on a mirror, with no reflection at its front, absorbs 10.8 by direct transitions. With only the radiative loss of a perfect absorber with that gap, a film's efficiency would be 15.8%. That is as uncertain as the absorption near the edge.", "The shift exceeds the gap that it corrects, so the strength of the absorption near the edge is uncertain. Where that absorption is strong, the index is uncertain too, even at long wavelengths. In a magnet one shift for all transitions is crude, and those within an ion's own shell, which colour many such crystals, are missing.", "The remaining notes are on the crystal's structure and ground state.", "The crystal's relaxation began in space group Cm with 11 atoms in the primitive cell, and didn't keep that symmetry.", "Against the structure on which the magnetic orders were first compared, the lowest one's relaxation strains the crystal by up to 1.8% and shifts atoms by up to 0.37 Å.", "Where a spin is spread over several atoms, as here, the gap in r²SCAN was typically about half of HSE06's in our tests."]}, "run_times": {"this_property": ["HSE06 single point with band energies (22 atoms, 60 k-points, bands at 9 k-points, spin-polarised): 44 s on 16 vCPUs (Intel Xeon).", "r²SCAN single point with independent-particle optics (22 atoms, 224 k-points, 89 bands, k·p interpolation between the k-points, spin-polarised): 32 s on 16 vCPUs (AMD EPYC).", "r²SCAN single point with independent-particle optics (22 atoms, 224 k-points, 1 k-point for the optics, 37 empty bands, spin-polarised): 37 s on 16 vCPUs (Intel Xeon).", "Together these used 30 vCPU-minutes."]}}